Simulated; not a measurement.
{"formula": "ScSnF5", "space_group": "Immm", "property": "elastic stiffness", "method": {"name": "r²SCAN, from the stresses under strains of about 1% with the atoms relaxed, at 0 K", "program": "dft", "known_error": "In our tests of r²SCAN on semiconductors and insulators without moments, the bulk modulus was typically 6% from the measured one (167 crystals), and the shear modulus 4%, mostly too high (57)."}, "notes": ["The constants are the independent ones, in Voigt's notation, with x along a and y in the plane of a and b.", "The first three moduli are a polycrystal's, as Hill's means of Reuss's and Voigt's bounds, and they give the sound speeds and the Debye temperature. The hydrostatic bulk modulus is a single crystal's, in the limit of zero pressure. The minimum conductivity is Cahill's estimate of what vibrations alone would carry in the same solid fully disordered, at high temperature, and isn't the crystal's.", "An elastically stable crystal can still have unstable vibrations.", "The values leave out spin–orbit coupling.", "The remaining notes are on the crystal's structure and ground state.", "The gap of a halide in r²SCAN is typically 25 to 35% too narrow, by our tests."], "caution": "Some of these results are doubtful; see the notes after them.", "values": {"bulk_modulus_GPa": 69.8, "shear_modulus_GPa": 21.6, "young_modulus_GPa": 58.6, "poisson_ratio": 0.36, "elastically_stable": true, "elastic_constants_GPa": {"C11": 178, "C12": 53.9, "C13": 18.7, "C22": 88.9, "C23": 16.2, "C33": 220, "C44": 3.8, "C55": 5.2, "C66": 27.2}, "density_g_per_cm3": 3.55, "hydrostatic_bulk_modulus_GPa": 65.7, "bulk_modulus_bounds_GPa": [65.7, 73.9], "shear_modulus_bounds_GPa": [9.3, 33.8], "universal_anisotropy_index": 13, "bulk_over_shear_modulus": 3.24, "young_moduli_along_x_y_z_GPa": [145, 72.1, 217], "linear_compressibilities_along_x_y_z_per_TPa": [2.49, 9.07, 3.66], "longitudinal_sound_speed_km_per_s": 5.27, "transverse_sound_speed_km_per_s": 2.46, "mean_sound_speed_km_per_s": 2.77, "debye_temperature_K": 320, "minimum_lattice_thermal_conductivity_W_per_m_K": 0.85}, "structure": {"cell": {"a": 4.061, "b": 6.951, "c": 8.573}, "sites": [["Sc", "2a", 0, 0, 0], ["Sn", "2c", 0.5, 0.5, 0], ["F", "2b", 0, 0.5, 0.5], ["F", "4g", 0, 0.2931, 0], ["F", "4i", 0, 0, 0.232]], "relaxed_in": "r²SCAN", "starting_structure": "a calculated one from the Alexandria database"}, "ground_state": {"method": "r²SCAN", "program": "dft", "energy_above_hull_meV_per_atom": 91, "magnetic_order": "none"}, "notes_on_the_results": {"notes": ["The crystal is so anisotropic that its polycrystal's shear modulus, and what follows from that, is only a rough guide."]}, "run_times": {"this_property": ["r²SCAN relaxation in a fixed cell for the elastic constants, 6 runs (7 atoms, 192 k-points): from 5 s (3 steps) to 11 s (6 steps) on 16 vCPUs (AMD EPYC), summing to 41 s.", "r²SCAN relaxation in a fixed cell for the elastic constants (7 atoms, 192 k-points, 1 step): 10 s on 4 vCPUs (Intel Xeon).", "Together these used 12 vCPU-minutes."]}}